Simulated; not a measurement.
{"formula": "CaPd4ZnAl2", "space_group": "R-3m", "property": "optical response and colour of a metal", "method": {"name": "r²SCAN", "program": "dft", "known_error": "In our tests on 21 metals, its reflectance near 633 nm missed the measured one by 4 percentage points in the median, but by 19 to 28 in copper, TiN and AuAl₂, and in an earlier test by 38 in VN."}, "notes": ["The spectrum is that of independent particles, without local fields or spin–orbit coupling. The free electrons' damping isn't calculated, but taken as 0.1 eV. The transitions between bands are smeared by 0.1 eV, and their lifetimes, which would smooth peaks and dips, are left out.", "A reflectance is a flat surface's at normal incidence, and the colour is that of its mirror reflection in daylight. They and ε are means over polarisations. The film is free-standing and has that mean ε, and the sunlight is AM1.5G. The sphere is far smaller than the wavelength, and a value for a range is a mean over photon energy.", "The lowest plasmon is taken as the first energy at which ε₁ rises through zero with an ε₂ under 2, or under 5 if that zero is sharp. The strongest peak of energy loss can lie far higher. Over 8 eV ε₁ often grazes zero, so the plasmon can be many eV wide, and another zero could have counted. Its energy hasn't been tested against measurement."], "values": {"unscreened_plasma_energy_of_free_electrons_eV": 5.75, "least_unscreened_plasma_energy_over_polarisations_eV": 4.7, "polarisation_of_plasmon_and_onset": "across c", "lowest_plasmon_eV": 11.81, "interband_onset_eV": null, "reflectance_percent": {"450 nm": 50, "550 nm": 63, "633 nm": 68, "650 nm": 69}, "permittivity_at_633_nm": {"ε1": -6.8, "ε2": 11}, "interband_ε2": {"0.5 eV": 86, "0.75 eV": 45, "1 eV": 17, "1.25 eV": 13, "1.5 eV": 11, "2 eV": 11, "3 eV": 5.8, "5 eV": 5.4}, "plasmonic_quality_−ε1/ε2_at_633_nm": 0.59, "colour_CIELAB": {"L*": 84, "a*": 0, "b*": 12, "C*": 12}, "sunlight_absorbed_by_an_opaque_piece_percent": 30, "daylight_through_a_10_nm_film_percent": 38, "width_of_hyperbolic_range_eV": 0.0, "absorption_of_a_small_sphere_in_water_um2_per_um3": {"400 to 700 nm": 33, "700 to 1350 nm": 4.3}, "mean_interband_ε2_from_800_to_2500_nm": 29}, "structure": {"cell": {"a": 4.294, "c": 25.281}, "sites": [["Ca", "3a", 0, 0, 0], ["Pd", "6c", 0, 0, 0.1306], ["Pd", "6c", 0, 0, 0.4026], ["Zn", "3b", 0, 0, 0.5], ["Al", "6c", 0, 0, 0.2371]], "relaxed_in": "r²SCAN", "starting_structure": "a calculated one from the Alexandria database"}, "ground_state": {"method": "r²SCAN", "program": "dft", "energy_above_hull_meV_per_atom": 72, "magnetic_order": "none"}, "notes_on_the_results": {"notes": ["The free electrons' plasma energy is 5.75 eV (6.2 across c and 4.7 along c). The plasmon is given for light polarised across c, where the crystal conducts best. That polarisation's ε₁ first rises through zero at 3.41 eV, but with an ε₂ of 5.4 that is too damped to count as a plasmon. The lowest zero that is sharp, or has little loss, is the plasmon at 11.81 eV.", "Up to 8 eV, the mean ε₂ of the transitions between bands has a local peak of 7.4 at 4.4 eV. For light polarised across c, the ε₂ of the transitions between bands is already over 1 at 0.3 eV, the lowest energy that is looked at, so no onset is given. A clear window, in which it stays under 1 just above the plasmon, is looked for only where the plasmon lies under 5 eV.", "At 633 nm, by axis, ε is −10 + 6.2i across c and −0.51 + 22i along c. Depending on the polarisation, it reflects 74% across c and 56% along c, a contrast of 19 points by the unrounded values.", "The absorption of a small sphere of it in water has no strong, clear peak between 0.5 and 5 eV, but rises to 77 μm² per μm³ by 5 eV. The sphere's plasmon needs ε₁ near −3.5 and a small ε₂.", "From 4.95 eV to 6.53 eV, ε₁ is negative for one polarisation and positive for another, and that is the widest of several such stretches. But to count as hyperbolic it has to be larger in size than ε₂ in both, and no such range is 0.05 eV wide. Within that stretch it comes nearest at 5.94 eV, where ε is −0.95 + 3.7i across c and 0.97 + 3.8i along c."]}, "run_times": {"this_property": ["r²SCAN single point with independent-particle optics (8 atoms, 500 k-points, 118 bands, k·p interpolation between the k-points): 1.7 min on 4 vCPUs (Intel Xeon)."]}}